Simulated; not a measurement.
{"formula": "La2MgGeO6", "space_group": "R-3", "property": "point defect", "of": {"defect": "Li on Mg's site"}, "method": {"name": "DD-RSH-CAM supercell at one k-point, with the atoms held where r²SCAN left them after a search in PBEsol, and corrected for its size", "program": "VASP 6.6.1, with our DFT code for the band gap and the permittivities, and pydefect 0.10.1 for the correction", "known_error": "Four deep acceptors' levels were 0.4 to 1.2 eV deeper than measured."}, "notes": ["Charges from +1 to −1 were calculated, in a supercell of 70 atoms whose images lie 9.5 Å apart. There, at one mean-value k-point, away from Γ, VASP relaxed eight defect structures with PBEsol, and then, with r²SCAN, the best at each charge that the defect held. A relaxation stops, often at its first step in the second functional, once it is predicted to gain under 4 meV more in the first or 8 meV in the second, and that gain is counted. One that runs out of steps may have up to 50 meV left. The size correction (after Kumagai and Oba) uses a static permittivity of 22 to 33 by axis.", "This Li has no valence electron left to give once the defect's charge is −1, so at +1 the further holes are on the host's atoms, some of which may have formed a new bond. Only the nearest neighbours are listed, so longer bonds may be left out.", "In our tests on nine oxides of Zn, Cd or main-group metals, DD-RSH-CAM's gap was always wider than the measured one, by 0.7 eV on average. So this gap may be too wide, and levels may lie nearer one edge or both than is given.", "The remaining notes are on the crystal's structure and ground state.", "The gap in r²SCAN is typically 20 to 30% too narrow, by our tests."], "caution": "Some of these results are doubtful; see the notes after them.", "values": {"host_band_gap_eV": 7.09, "stable_charges": null, "transition_levels": [{"charges": "+1/-1", "above_valence_band_eV": null, "below_conduction_band_eV": null}]}, "structure": {"cell": {"a": 5.521, "c": 13.334}, "sites": [["La", "6c", 0, 0, 0.2506], ["Mg", "3a", 0, 0, 0], ["Ge", "3b", 0, 0, 0.5], ["O", "18f", 0.0148, 0.4494, 0.2477]], "relaxed_in": "r²SCAN", "starting_structure": "a measured one from the Crystallography Open Database"}, "ground_state": {"method": "r²SCAN", "program": "our DFT code", "energy_above_hull_meV_per_atom": 0, "magnetic_order": "none"}, "notes_on_the_results": {"notes": ["VASP then ran DD-RSH-CAM on three of the defect's structures and on the perfect cell, with the atoms held. Those are the states that were stable in r²SCAN or might become so, and the hybrid hasn't tested any other charge. The valence-band top is the perfect cell's highest level, moved by r²SCAN's step from its k-point to the true top, and the gap of 7.1 eV is DD-RSH-CAM's by our DFT code. DD-RSH-CAM's share of exact exchange falls from 100% at short range to 23% at long range, which is the inverse of the crystal's electronic permittivity, and is half way between at 0.3 Å.", "The study in r²SCAN has these doubts. At a charge of +1, but for the move of the valence-band top to HSE06's, holes are bound hardly more deeply than in the perfect crystal, if at all, and may lie on the host. So that charge isn't counted. Whether a charge more positive than −1 is stable isn't known, since that turns on an energy that this method can't give. The hybrid ran only on its structures, so a level beside a charge of +1 isn't settled here either.", "As the Fermi level rises through the gap, the defect's charge seems to go from +1 to −1. (+1/−1) isn't settled, and came out 1.65 eV above the valence-band top and 5.45 eV below the conduction-band bottom. It takes more than one electron at once (negative U), and there the charge 0 lies 0.38 eV higher.", "Counting from the valence-band top, the study from r²SCAN's energies, in HSE06's gap of 6.0 eV, has (+1/−1) at 0.75 eV. That puts (+1/−1) 5.24 eV below HSE06's conduction-band bottom. Not all of that study's levels are settled.", "At a charge of −1, it has 6 O at 2.05 to 2.08 Å, where Mg had 6 O at 2.04 Å. At a charge of +1, it has 6 O at 1.89 to 2.14 Å, where Mg had 6 O at 2.04 Å, and one O atom has moved 0.9 Å off its site.", "At a charge of +1, DD-RSH-CAM leaves a force of 1.7 eV/Å, net of any in the perfect cell, on an atom, so that state might gain up to some tenths of an eV by relaxing.", "Much of the conduction-band bottom lies on La, whose 4f levels r²SCAN misplaces, so the defect's levels are less sure than usual.", "The remaining notes are on the crystal's structure and ground state.", "The crystal's relaxation began in space group R3 with 10 atoms in the primitive cell, and ended within 0.03 Å of the higher symmetry of space group R-3."]}, "run_times": {"this_property": ["Our DFT code, r²SCAN DFPT permittivity and Born charges with their ground state (10 atoms, 80 k-points, further k-points of its own for the field's response): 9 s on 16 vCPUs (AMD EPYC).", "Our DFT code, RPA@r²SCAN dielectric matrix at one q-point with its ground state (10 atoms, 4 k-points, 1,053 empty bands, 150 eV screening cutoff): 8 s on 16 vCPUs (AMD EPYC).", "Our DFT code, DD-RSH-CAM single point (10 atoms, 50 k-points): 26 s on 16 vCPUs (AMD EPYC).", "Our DFT code, DD-RSH-CAM's screened stand-in single point with band energies (10 atoms, 50 k-points, bands at 3 k-points): 40 s on 16 vCPUs (AMD EPYC).", "Our DFT code, r²SCAN single point, 2 runs (10 atoms): 4 s (80 k-points) and 6 s (7×7×7 k-mesh) on 4 vCPUs (AMD EPYC).", "Our DFT code, HSE06 single point with band energies (10 atoms, 50 k-points, bands at 3 k-points): 28 s on 16 vCPUs (AMD EPYC).", "Our DFT code, r²SCAN single point with band energies (10 atoms, 162 k-points, bands at 4 k-points): 7 s on 4 vCPUs (AMD EPYC).", "Our DFT code, r²SCAN DFPT Γ-point phonons, permittivity and Born charges with their ground state (10 atoms, 80 k-points, further k-points of its own for the field's response): 17 s on 16 vCPUs (AMD EPYC).", "pydefect, finite-size charge corrections, 13 runs: 2 to 3 s each on 4 vCPUs (AMD EPYC), summing to 29 s.", "Its runs, timed or not, include those on the perfect crystal, and the semilocal search for the defect's structures."]}}